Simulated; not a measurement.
{"formula": "Li4Co5SnO12", "space_group": "C2/m", "property": "Mössbauer parameters", "of": {"nucleus": "119Sn"}, "method": {"name": "r²SCAN", "program": "dft", "known_error": "In our tests its isomer shifts missed 27 measured ones by 0.12 mm/s on average, and its splittings were typically a quarter off, and too large for tin(II)."}, "notes": ["The parameters are for atoms at rest. Velocities are for the γ ray of 23.87 keV. They are calculated without the U, on the structure and in the magnetic order that r²SCAN+U gave. The splitting has the sign of eQVzz, for the excited level's tabulated quadrupole moment Q of −132 mb (Stone, IAEA, INDC(NDS)-0833, 2021).", "The hyperfine field rests on the calculated magnetic order, leaves out its orbital and dipolar parts, and isn't given as a value. At Sb in Pd₂MnSb it was 15% too large (Phys. Rev. C 13, OSTI 7362589).", "The isomer shift is against CaSnO₃ or SnO₂, from the density at the nucleus by a straight line that is fitted to the measured shifts of 27 sites. How well it ranks similar crystals hasn't been tested.", "Spin–orbit coupling is left out, which can move the gradients at and beside Sn. In our tests it moved some heavy elements' by next to nothing, and Bi's in Bi₂Se₃ by over half.", "The gradients are those of the magnetic state, whose order, uneven filling of the orbitals or slight distortion can give a site a gradient or an asymmetry that the structure's symmetry forbids.", "The remaining notes are on the crystal's structure and ground state.", "In our tests on oxides, the gap in r²SCAN with a U missed measured ones by 0.5 eV on average, and was about as often too wide as too narrow.", "r²SCAN+U can choose the wrong magnetic order, or give one to a crystal that really has none."], "caution": "The crystal's structure or ground state is in some doubt; see the notes after the results.", "values": {"sites": {"Sn": {"isomer_shift_mm_per_s": 0.37, "quadrupole_splitting_mm_per_s": -0.49, "Vzz_1e21_V_per_m2": 5.87, "asymmetry": 0.03, "Vzz_axis": "at 59° to its shortest bond (to O)", "contact_hyperfine_field_T": null}}}, "structure": {"cell": {"a": 4.94, "b": 8.56, "c": 9.795, "beta": 99.63}, "sites": [["Li", "8j", 0.0855, 0.1665, 0.7569], ["Co", "2a", 0, 0, 0], ["Co", "4g", 0, 0.3343, 0], ["Co", "4h", 0, 0.1667, 0.5], ["Sn", "2d", 0, 0.5, 0.5], ["O", "4i", 0.108, 0, 0.3905], ["O", "4i", 0.289, 0, 0.8986], ["O", "8j", 0.1414, 0.3221, 0.3902], ["O", "8j", 0.1945, 0.1679, 0.1007]], "relaxed_in": "r²SCAN+U (U = 2.3 eV on Co)", "starting_structure": "a calculated one from the Materials Project"}, "ground_state": {"method": "r²SCAN+U", "program": "dft", "energy_above_hull_meV_per_atom": 59, "magnetic_order": "antiferromagnetic"}, "notes_on_the_results": {"notes": ["At Sn the calculation gives a contact hyperfine field of zero.", "By Löwdin's projections, Sn's valence shell holds 0.85 s and 1.47 p electrons, of which the p orbital along the axis of Vzz holds 0.46 electrons, and the two across it 0.51 each on average. These counts move charge from anions to cations, so they compare only between sites with like neighbours, and to about 0.03 electron. In our tests an imbalance of under 0.2 electron followed the gradient poorly. In a few test crystals an s electron was worth about +3.6 mm/s of shift, and a p electron −0.4.", "The remaining notes are on the crystal's structure and ground state.", "The electrons with a U may settle in several states, and this is the lowest that a search found in this cell."]}, "run_times": {"this_property": ["r²SCAN single point, 3 runs (44 atoms, spin-polarised): from 28 s (24 k-points) to 3.9 min (96 k-points) on 16 vCPUs, summing to 7.5 min.", "r²SCAN single point with electric field gradients (44 atoms, 96 k-points, spin-polarised): 2.9 min on 16 vCPUs (Intel Xeon).", "Together these used 2.8 vCPU-hours."]}}